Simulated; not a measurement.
{"material": "amorphous SiO₂/largely crystalline HfO₂ with an oxide layer of 75% Gd and 25% Zr", "family": "dipole layers between amorphous silica and largely crystalline hafnia", "design": {"dopant": "Zr", "codopant": "Gd", "share": 75}, "added_cations_1e14_per_cm2": {"Gd": 5.44, "Zr": 1.81}, "method": "Learned potentials made this structure. NEP89 quenched the two films, and PET-MAD relaxed them, and then, with every mass set to 25 u, melted the middle of the stack at 5000 K, held it at 3200 K for 4.5 ps, cooled it to 1400 K in 9 ps and then to 100 K, and relaxed it. r²SCAN in VASP at 420 eV (PAW, Γ point, dipole correction) then relaxed it for up to 12 steps, towards 0.12 eV/Å. Atoms tagged 0 stayed where the potentials put them, and those tagged 2 moved as one body. A threshold shift is the vacuum step of a blank, which is the same stack with a layer of HfO₂, less this stack's. The learned potential is poor for open 4f shells, so it melted Y in place of Gd, and only the DFT relaxation tells the two apart. There Gd is trivalent, with its 4f electrons held in the core, so their levels are left out of the gap. Our DFT code has no PAW file of Eu, Gd or Yb with 4f in the core, so VASP calculated these cells. The undoped ones are our DFT code's.", "check_against_measurements": "This method missed its check: for six elements, differences between mean shifts were 0.32 V off, where 0.25 was allowed and predicting no change gives 0.44. That supports a large change's direction, and not its size. The other quantities are unchecked. Measured with Gd alone, in other stacks: about −0.35 V from a cap of unknown dose, though +0.11 V without the gate's silicon overlayer (Caraveo-Frescas et al., Applied Physics Letters, 2012). No measured shift was compared for Zr.", "limits": "There is no silicon channel, gate metal or fixed charge, and the layer was put at the interface by hand. The potentials have no explicit long-range electrostatics. PET-MAD's energies favour large dipoles more than r²SCAN's do, so it probably exaggerates differences between layers. The slab's free faces can set its gap. The melt's height is fixed by an assumed volume for each oxide, which the added thickness mostly repeats.", "note": "This is one small glass. Its step scatters from glass to glass by 0.6 to 1.2 V, depending on the layer, so only the mean of many is a prediction. A state's shares are of its weight inside VASP's PAW spheres, and another division would give other shares.", "zero_of_the_shifts": "The blank only adds HfO₂ to HfO₂, which should shift nothing, yet its vacuum step lies 0.26 ± 0.05 V from that of the stack with no layer, for an unknown cause. So the zero of these shifts is unsure by about that much, and those from the blank were mostly more negative than the measured ones. This layer's mean shift is negative from the blank and positive from the stack with no layer, so the calculation doesn't show which way it moves a threshold.", "threshold_shift_of_all_cells_V": {"mean": -0.244, "standard_error": 0.07, "cells": 128, "mean_from_the_stack_with_no_layer": 0.021}, "r2SCAN": {"vacuum_step_hafnia_less_silica_eV": 0.65, "slab_gap_eV": 3.281, "highest_filled_state_shares": {"O": 0.94, "Si": 0.0, "Hf": 0.06, "Gd": 0.0, "Zr": 0.0}, "lowest_empty_state_shares": {"O": 0.41, "Si": 0.22, "Hf": 0.01, "Gd": 0.19, "Zr": 0.16}, "threshold_shift_V": -2.151, "largest_force_left_eV_per_angstrom": 0.335, "dopants": {"Gd": {"effective_coordination_number": 4.77, "oxygen_bond_angstrom": 2.275, "share_of_its_oxygens_on_Si": 0.35, "share_of_its_oxygens_on_Hf": 0.61}, "Zr": {"effective_coordination_number": 4.46, "oxygen_bond_angstrom": 2.041, "share_of_its_oxygens_on_Si": 0.3, "share_of_its_oxygens_on_Hf": 0.4}}, "Si_O_Si_bridges": 42, "oxygens_on_one_Si": 12, "O_O_bonds": 0}, "structure_from_the_learned_potentials": {"cell_angstrom": [10.5, 10.5, 29.0], "elements": "O Si O O O O Si O O O Si O O O Si O O Si O Si O Si O O O Si O Si Si O Si Si O O O O Si O O O O O Si O O O O O Si Si Si Si O O O O O O O O Si O O Si Si Si O O Si O Si O O Hf O Hf Hf Hf Hf O Hf O Hf Hf O O Hf O Hf O Hf O Hf O O Hf O O O Hf O Hf O O O O O O O O O O Hf O O O O O O O O O O O Hf Hf Hf O Hf O O Hf O O O O Hf O Hf O Hf O O O O O Gd O O O O O Gd O Zr O Gd Gd Gd O O O Zr Gd O", "tags": "010100001001101001000101011101000010001111011110110101011011111010010011112211221221121212112222111112212221122121222111122212211112121112222121111111111111111111111", "positions_angstrom": [[2.121, 7.28, 5.054], [6.972, 9.101, 9.57], [10.264, 1.556, 7.789], [5.189, 4.199, 15.538], [2.691, 8.242, 7.543], [8.355, 8.876, 6.608], [4.831, 10.38, 5.937], [0.05, 10.174, 5.828], [6.087, 2.885, 9.334], [6.27, 8.581, 8.176], [0.687, 0.964, 6.565], [3.708, 9.768, 11.83], [1.412, 2.7, 9.824], [10.127, 7.461, 5.425], [4.625, 8.327, 11.749], [0.096, 8.623, 7.841], [5.405, 4.219, 6.204], [5.873, 4.519, 9.604], [1.073, 3.748, 7.394], [0.381, 2.865, 8.548], [3.674, 9.359, 5.359], [8.636, 3.923, 10.41], [3.021, 3.514, 5.531], [8.51, 8.525, 9.804], [0.8, 4.905, 5.07], [4.882, 5.703, 14.928], [9.867, 7.353, 11.701], [6.187, 0.198, 16.581], [0.868, 6.426, 5.637], [5.721, 7.324, 18.064], [1.425, 3.586, 5.818], [3.498, 0.993, 8.16], [4.831, 1.484, 5.463], [4.603, 10.494, 7.53], [7.091, 0.27, 9.585], [6.742, 6.724, 6.446], [9.913, 8.779, 6.378], [4.023, 2.496, 7.762], [3.422, 0.671, 9.693], [2.49, 4.406, 11.664], [7.946, 10.147, 12.612], [9.496, 4.678, 11.516], [6.857, 8.356, 6.69], [4.933, 4.69, 10.896], [3.732, 6.982, 11.356], [9.556, 3.599, 9.141], [7.412, 4.899, 9.991], [1.055, 6.288, 7.256], [3.822, 5.399, 11.865], [9.604, 5.971, 12.512], [1.317, 7.613, 8.146], [10.064, 8.358, 10.458], [0.813, 2.128, 5.415], [10.44, 9.852, 11.051], [2.126, 0.716, 7.308], [5.474, 1.302, 11.327], [2.914, 1.76, 11.917], [6.137, 9.443, 5.694], [8.049, 2.381, 10.972], [0.91, 7.609, 9.746], [3.961, 0.748, 11.184], [0.501, 2.457, 12.308], [4.286, 5.404, 13.408], [5.452, 5.758, 6.817], [6.662, 1.676, 10.269], [3.242, 7.932, 6.026], [4.287, 6.706, 6.21], [5.868, 8.628, 10.687], [4.372, 2.923, 6.219], [5.309, 5.519, 8.424], [1.775, 2.936, 11.426], [0.224, 5.654, 13.642], [5.877, 4.447, 18.188], [8.595, 5.774, 19.082], [2.589, 3.378, 21.925], [4.34, 4.792, 22.411], [4.402, 5.841, 18.757], [9.771, 2.12, 18.716], [4.339, 10.039, 22.424], [6.094, 5.904, 22.131], [6.156, 8.598, 19.789], [9.588, 3.374, 21.929], [0.839, 4.79, 22.411], [4.034, 0.525, 18.452], [7.68, 2.476, 18.696], [2.589, 0.652, 22.128], [9.416, 8.881, 19.666], [4.338, 8.666, 23.896], [2.682, 8.451, 19.852], [7.835, 3.417, 23.884], [7.11, 7.643, 16.669], [2.933, 4.439, 18.054], [9.59, 2.124, 23.513], [2.588, 8.626, 21.941], [4.336, 3.42, 23.882], [0.84, 10.038, 22.424], [7.737, 9.878, 20.346], [7.653, 4.61, 20.36], [9.76, 0.093, 18.546], [1.029, 5.454, 18.141], [2.669, 1.873, 18.002], [7.841, 4.79, 22.414], [0.839, 6.224, 23.942], [10.242, 6.907, 19.137], [4.34, 0.981, 23.941], [6.086, 3.38, 21.927], [6.087, 8.627, 21.941], [0.852, 2.141, 19.878], [4.549, 2.021, 19.734], [0.84, 0.98, 23.943], [0.842, 3.418, 23.882], [8.787, 4.157, 15.194], [2.59, 7.371, 23.52], [4.4, 4.558, 20.304], [7.845, 6.224, 23.945], [9.589, 0.647, 22.133], [6.091, 0.652, 22.131], [2.567, 6.917, 18.45], [7.74, 7.372, 19.97], [0.689, 7.092, 16.563], [1.38, 4.795, 20.087], [9.591, 5.902, 22.127], [9.588, 8.624, 21.94], [4.339, 6.225, 23.94], [6.181, 3.261, 19.812], [7.838, 10.038, 22.426], [6.09, 2.128, 23.512], [4.836, 1.15, 16.534], [2.538, 3.149, 19.787], [7.474, 1.126, 16.262], [9.84, 4.255, 18.461], [2.59, 2.128, 23.51], [0.893, 9.323, 20.246], [2.588, 5.904, 22.126], [2.897, 9.363, 17.952], [4.225, 9.839, 20.201], [2.476, 7.924, 16.456], [7.84, 0.979, 23.946], [9.591, 7.37, 23.52], [0.84, 8.665, 23.896], [6.091, 7.373, 23.522], [8.352, 8.715, 17.805], [7.835, 8.664, 23.898], [0.827, 4.597, 16.219], [5.931, 10.122, 18.129], [10.064, 1.896, 16.735], [7.247, 3.542, 16.578], [10.268, 0.554, 14.036], [8.278, 6.258, 13.354], [6.398, 9.365, 15.66], [5.23, 8.16, 13.178], [2.201, 2.126, 14.824], [3.38, 3.047, 16.329], [8.145, 5.887, 17.094], [9.45, 0.67, 12.206], [3.726, 6.453, 15.837], [0.138, 2.988, 14.939], [9.311, 10.276, 16.436], [1.992, 0.343, 13.771], [8.773, 7.977, 15.311], [4.441, 7.306, 20.177], [2.178, 9.254, 15.082], [9.686, 6.03, 15.38], [7.307, 8.229, 13.596], [6.232, 6.588, 15.091]]}, "structure_after_r2SCAN": {"cell_angstrom": [10.5, 10.5, 29.0], "elements": "O Si O O O O Si O O O Si O O O Si O O Si O Si O Si O O O Si O Si Si O Si Si O O O O Si O O O O O Si O O O O O Si Si Si Si O O O O O O O O Si O O Si Si Si O O Si O Si O O Hf O Hf Hf Hf Hf O Hf O Hf Hf O O Hf O Hf O Hf O Hf O O Hf O O O Hf O Hf O O O O O O O O O O Hf O O O O O O O O O O O Hf Hf Hf O Hf O O Hf O O O O Hf O Hf O Hf O O O O O Gd O O O O O Gd O Zr O Gd Gd Gd O O O Zr Gd O", "tags": "010100001001101001000101011101000010001111011110110101011011111010010011112211221221121212112222111112212221122121222111122212211112121112222121111111111111111111111", "positions_angstrom": [[2.121, 7.28, 5.054], [6.964, 9.058, 9.602], [10.264, 1.556, 7.789], [5.249, 4.012, 15.49], [2.691, 8.242, 7.543], [8.355, 8.876, 6.608], [4.831, 10.38, 5.937], [0.05, 10.174, 5.828], [6.036, 2.826, 9.324], [6.27, 8.581, 8.176], [0.687, 0.964, 6.565], [3.657, 9.732, 11.779], [1.396, 2.7, 9.823], [10.127, 7.461, 5.425], [4.596, 8.292, 11.768], [0.096, 8.623, 7.841], [5.405, 4.219, 6.204], [5.843, 4.47, 9.588], [1.073, 3.748, 7.394], [0.381, 2.865, 8.548], [3.674, 9.359, 5.359], [8.617, 3.893, 10.362], [3.021, 3.514, 5.531], [8.496, 8.466, 9.812], [0.8, 4.905, 5.07], [4.94, 5.52, 14.903], [9.956, 7.366, 11.747], [6.451, -0.084, 16.629], [0.868, 6.426, 5.637], [5.877, 6.993, 18.052], [1.425, 3.586, 5.818], [3.498, 0.993, 8.16], [4.831, 1.484, 5.463], [4.603, 10.494, 7.53], [7.057, 0.224, 9.591], [6.742, 6.724, 6.446], [9.913, 8.779, 6.378], [4.023, 2.496, 7.762], [3.411, 0.662, 9.68], [2.447, 4.382, 11.685], [7.99, 10.118, 12.541], [9.51, 4.67, 11.415], [6.857, 8.356, 6.69], [4.872, 4.633, 10.848], [3.724, 6.935, 11.389], [9.532, 3.578, 9.082], [7.386, 4.841, 9.91], [1.055, 6.288, 7.256], [3.805, 5.335, 11.863], [9.354, 5.978, 12.402], [1.317, 7.613, 8.146], [10.064, 8.319, 10.466], [0.813, 2.128, 5.415], [10.477, 9.831, 10.962], [2.126, 0.716, 7.308], [5.446, 1.262, 11.337], [2.868, 1.744, 11.895], [6.137, 9.443, 5.694], [8.025, 2.36, 10.92], [0.907, 7.566, 9.727], [3.919, 0.742, 11.186], [0.444, 2.451, 12.299], [4.318, 5.288, 13.383], [5.452, 5.758, 6.817], [6.637, 1.637, 10.276], [3.242, 7.932, 6.026], [4.287, 6.706, 6.21], [5.858, 8.574, 10.72], [4.372, 2.923, 6.219], [5.309, 5.519, 8.424], [1.733, 2.912, 11.444], [-0.166, 5.637, 13.651], [6.006, 4.133, 18.186], [8.704, 5.42, 19.054], [2.767, 3.01, 21.907], [4.517, 4.424, 22.393], [4.55, 5.527, 18.766], [9.915, 1.776, 18.674], [4.516, 9.672, 22.406], [6.271, 5.536, 22.112], [6.323, 8.255, 19.801], [9.766, 3.006, 21.911], [1.016, 4.422, 22.393], [4.281, 0.217, 18.47], [7.81, 2.161, 18.659], [2.766, 0.284, 22.11], [9.583, 8.521, 19.655], [4.516, 8.298, 23.878], [2.878, 8.141, 19.866], [8.013, 3.049, 23.865], [7.236, 7.362, 16.636], [3.068, 4.126, 18.078], [9.768, 1.756, 23.495], [2.766, 8.258, 21.923], [4.513, 3.052, 23.864], [1.018, 9.67, 22.406], [7.91, 9.499, 20.325], [7.814, 4.258, 20.344], [9.924, -0.244, 18.566], [1.17, 5.106, 18.224], [2.892, 1.521, 18.006], [8.019, 4.422, 22.396], [1.016, 5.856, 23.924], [10.363, 6.522, 19.146], [4.517, 0.613, 23.923], [6.264, 3.012, 21.909], [6.264, 8.26, 21.923], [1.012, 1.849, 19.787], [4.72, 1.69, 19.764], [1.017, 0.612, 23.924], [1.02, 3.051, 23.863], [8.877, 3.854, 15.18], [2.767, 7.003, 23.502], [4.562, 4.227, 20.291], [8.022, 5.856, 23.926], [9.766, 0.279, 22.115], [6.269, 0.284, 22.112], [2.694, 6.614, 18.468], [7.89, 7.026, 19.918], [0.784, 6.779, 16.667], [1.53, 4.441, 20.098], [9.768, 5.534, 22.108], [9.765, 8.256, 21.921], [4.517, 5.857, 23.922], [6.328, 2.947, 19.813], [8.015, 9.67, 22.408], [6.267, 1.76, 23.493], [5.166, 0.979, 16.612], [2.718, 2.795, 19.791], [7.779, 0.746, 16.243], [9.978, 3.933, 18.401], [2.768, 1.761, 23.492], [1.064, 8.945, 20.205], [2.766, 5.536, 22.108], [3.142, 9.053, 17.968], [4.419, 9.512, 20.2], [2.533, 7.658, 16.567], [8.017, 0.611, 23.928], [9.768, 7.002, 23.502], [1.017, 8.298, 23.878], [6.269, 7.005, 23.504], [8.586, 8.345, 17.734], [8.012, 8.296, 23.879], [0.994, 4.308, 16.178], [6.154, 9.801, 18.15], [10.315, 1.552, 16.737], [7.298, 3.196, 16.546], [10.382, 0.347, 13.931], [7.815, 6.283, 12.656], [6.472, 9.087, 15.685], [5.097, 8.237, 13.253], [2.34, 1.756, 14.773], [3.495, 2.755, 16.314], [8.224, 5.582, 17.071], [9.513, 0.624, 12.159], [3.77, 6.284, 15.789], [0.236, 2.664, 14.91], [9.698, 9.869, 16.403], [2.081, -0.075, 13.802], [8.816, 7.573, 15.203], [4.601, 6.967, 20.171], [1.808, 9.073, 15.397], [9.827, 5.708, 15.557], [7.25, 8.171, 13.574], [6.285, 6.401, 15.04]]}, "run_times": ["melt and quench of 2 cells with the learned potential PET-MAD, 64 runs (165 atoms): 2,067 to 12,737 s each on 4 vCPUs (AMD EPYC, Intel Xeon).", "r²SCAN relaxation in VASP, 128 runs (165 atoms): 1,001 to 4,158 s each on 16 vCPUs (AMD EPYC, Intel Xeon).", "HSE06 single point in VASP, 4 runs (165 atoms): 1,374 to 1,859 s each on 16 vCPUs (AMD EPYC, Intel Xeon)."]}